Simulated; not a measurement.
{"formula": "Hf2TiN3", "space_group": "Immm", "property": "magnetic ground state among collinear orders", "method": {"name": "r²SCAN", "program": "dft", "known_error": "On metals with no moment on V to Ni or in an f shell in our tests, it told rightly whether a magnet has a net moment or is an antiferromagnet in 4 of 7, gave moments to 7 of 18 that have no magnetic order, and made weak magnets' moments several times too large. Its competing phases and elements may have used one too. Put on one zero, their energies agreed within 0.13 meV per atom in nine of ten, but about one magnetic run in fifty ended in another state."}, "notes": ["The moments are spins alone, and a site's is that within a sphere whose radius is about 0.4 of its atom's shortest bond.", "The values with spin–orbit coupling rest on a further run, with no atom moved and the spins started along c. All the others leave it out."], "caution": "Some of these results are doubtful; see the notes after them.", "values": {"magnetic_order": "antiferromagnetic", "kind_of_order_is_decided_in_this_method": true, "net_moment_μB_per_formula_unit": 0.0, "site_moments_μB": {"Ti": [0.54, -0.54]}, "with_spin_orbit": {"sizes_of_spin_moments_μB": {"Ti": 0.53}}, "without_it_on_the_same_k_points": {"sizes_of_spin_moments_μB": {"Ti": 0.53}}, "list_of_orders": [{"order": "spins opposed in half of the Ti–Ti pairs at 3.15 Å and all at 4.44 Å (0.3 μB on Ti)", "energy_meV_per_magnetic_atom": -2.5}, {"order": "the ground state's order (spins opposed in all of the Ti–Ti pairs at 3.15 Å and all at 4.44 Å)", "energy_meV_per_magnetic_atom": -2.1}, {"order": "no moments", "energy_meV_per_magnetic_atom": 0}]}, "structure": {"cell": {"a": 3.156, "b": 4.442, "c": 9.452}, "sites": [["Hf", "4i", 0, 0, 0.3369], ["Ti", "2a", 0, 0, 0], ["N", "2d", 0.5, 0, 0.5], ["N", "4j", 0.5, 0, 0.1668]], "relaxed_in": "r²SCAN", "starting_structure": "a calculated one from the Alexandria database"}, "ground_state": {"method": "r²SCAN", "program": "dft", "energy_above_hull_meV_per_atom": 36}, "notes_on_the_results": {"notes": ["By their coarse meshes of k-points, the list's energies can be several meV off.", "Spins are opposed in all of the Ti–Ti pairs at 3.16 Å and in all at 4.44 Å. The spins form alternating (110) layers, 2.6 Å apart. The pairs that N bridges at over 140° are Ti–N–Ti at 4.44 Å (180°), all opposed. Only some starts reach its moments, and DFT often gives such a metal moments that the real one lacks, so this one's may not be real.", "This is the lowest state found from nine collinear starts. The list's distances and energies, per Ti, are from rougher runs with fewer k-points, on the structure relaxed from parallel spins. With the two compared states relaxed and with the full k-points, this state lies 14.2 meV per Ti below the state without moments. The order that is lowest in the list has no final run to set against this one, so the pattern of the opposed spins is in doubt."]}}